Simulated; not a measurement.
{"formula": "V12Si3P", "space_group": "Pmmm", "property": "relaxed structure and formation energy", "method": {"name": "r²SCAN", "program": "dft", "known_error": "On magnetic metals in our tests, it missed measured formation enthalpies by 0.08 eV per atom and volumes by 2% on average. Its competing phases and elements may have used any of our builds. Put on one zero, their energies agreed within 0.13 meV per atom in nine of ten, but about one magnetic run in fifty ended in another state."}, "notes": ["A learned potential took the relaxation's first steps, and DFT finished it. No distortion of lower symmetry was looked for, except any that an order of spins or orbitals brings, so the crystal may be unstable against one.", "The hull is built from a list of measured and predicted phases of these elements, in the same method. Most of those were relaxed by a learned potential and then loosely by DFT, which in a few left the potential's cell as it was.", "In our tests the cohesive energies of 22 transition metals missed by 0.4 eV per atom on average, and a compound carries its elements' errors in proportion.", "The states at the Fermi level are averaged over about 0.1 eV.", "A label such as V1 counts that element's sites, in the structure's order.", "The formation energy is relative to bcc V, diamond Si and black P (measured enthalpies usually start from red P or else from white P, which lies higher).", "Our list of phases has no other structure of this formula, so none was compared."], "caution": "Some of these results are doubtful; see the notes after them.", "structure": {"cell": {"a": 4.658, "b": 4.657, "c": 9.323}, "sites": [["V", "2i", 0.2505, 0, 0], ["V", "2j", 0.2528, 0, 0.5], ["V", "2r", 0, 0.5, 0.1247], ["V", "2r", 0, 0.5, 0.3771], ["V", "4v", 0.5, 0.2525, 0.2527], ["Si", "1f", 0.5, 0.5, 0], ["Si", "2q", 0, 0, 0.2504], ["P", "1h", 0.5, 0.5, 0.5]], "relaxed_in": "r²SCAN", "before_relaxation": {"source": "a guess, made by putting other elements into another crystal's structure, and relaxing or resizing it with learned potentials", "space_group": "Pmmm", "cell": {"a": 4.664, "b": 4.666, "c": 9.314}, "sites": [["V", "2i", 0.2488, 0, 0], ["V", "2j", 0.253, 0, 0.5], ["V", "2r", 0, 0.5, 0.1252], ["V", "2r", 0, 0.5, 0.3764], ["V", "4v", 0.5, 0.2508, 0.2536], ["Si", "1f", 0.5, 0.5, 0], ["Si", "2q", 0, 0, 0.2504], ["P", "1h", 0.5, 0.5, 0.5]]}}, "values": {"formation_energy_eV_per_atom": -0.561, "energy_above_hull_meV_per_atom": 5, "cohesive_energy_eV_per_atom": 5.15, "band_gap_eV": 0.0, "states_at_fermi_level_per_eV_per_atom": 1.2, "unenhanced_sommerfeld_coefficient_mJ_per_K2_per_mol_of_atoms": 2.82, "density_g_per_cm3": 5.97, "volume_Å3_per_atom": 12.64, "magnetic_order": "ferromagnetic", "kind_of_order_is_decided_in_this_method": false, "net_moment_μB_per_formula_unit": 1.74, "dimensions_of_bonding": 3, "is_polar": false, "nearest_neighbours_Å": {"V–V": 2.29, "V–P": 2.58, "V–Si": 2.6}, "neighbours": {"V1 and V3": "10 V (2 at 2.32 to 2.35 and 8 at 2.85 to 2.88 Å) and 4 Si at 2.60 to 2.61 Å", "V2 and V4": "10 V (2 at 2.29 to 2.36 and 8 at 2.83 to 2.85 Å), 2 P at 2.60 Å and 2 Si at 2.61 Å", "V5": "10 V (2 at 2.31 to 2.35 and 8 at 2.83 to 2.88 Å), 1 P at 2.58 Å and 3 Si (2 at 2.61 and 1 at 2.62 Å)", "Si1 and Si2": "12 V at 2.60 to 2.62 Å [icosahedron]", "P": "12 V (4 at 2.58 and 8 at 2.60 Å) [PV₁₂ icosahedron]"}, "lowest_mixture_of_other_formulas": [{"formula": "V3Si", "space_group": "Pm-3n", "share_of_atoms": 0.75, "formation_energy_eV_per_atom": -0.509, "structure_is_from": "the Materials Project"}, {"formula": "V3P", "space_group": "P4_2/n", "share_of_atoms": 0.25, "formation_energy_eV_per_atom": -0.735, "structure_is_from": "the Materials Project"}], "energy_above_that_mixture_meV_per_atom": 5}, "notes_on_the_results": {"notes": ["The relaxed crystal is itself among the listed phases, one built by analogy with a form of V₁₂GeSi₃.", "The magnetic order is undecided, since the lowest states are too close to rank with confidence. DFT often gives a metal weak moments that the real one lacks, so this one's may not be real."]}, "run_times": {"relaxation_and_ground_state": ["The learned potential PET-OMat, first guess at the structure, which DFT may not use (16 atoms): 8 s on 4 vCPUs (AMD EPYC).", "r²SCAN single point, 2 runs (16 atoms): 14 s (180 k-points, light settings) and 20 s (48 k-points, spin-polarised) on 4 vCPUs (AMD EPYC).", "r²SCAN single point, 12 runs (16 atoms): from 11 s to 54 s (both of those: 180 k-points, spin-polarised, light settings) on 16 vCPUs (AMD EPYC), summing to 3.3 min.", "r²SCAN relaxation (16 atoms, 180 k-points, spin-polarised, 5 steps): 30 s on 16 vCPUs (AMD EPYC).", "r²SCAN single point with band energies (16 atoms, 448 k-points, bands at 203 k-points, spin-polarised): 39 s on 16 vCPUs (AMD EPYC).", "Together these used 74 vCPU-minutes."]}}